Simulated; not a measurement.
{"stack_from_the_bottom_up": "Al-terminated CuAl2(110) | about 3 F atoms per nm² | Al2-terminated CuAl2(110)", "subject": "The electrical resistance and the adhesion of a join that holds foreign atoms, such as an etch, a precursor or the air leaves, as at the floor of a via in a chip's wiring.", "series": ["Conductors on both sides of about 3 F atoms per nm² (what changes is the conductor)", "F between two crystals of Al-terminated CuAl2(110) (what changes is its amount)", "About 3 foreign atoms per nm² between two crystals of Al-terminated CuAl2(110) (what changes is their element)"], "method": {"structure": "Plane-wave PAW r²SCAN in our DFT code, at 0 K, with a smooth cutoff centred on 570 eV and no spin–orbit coupling. The slab has 104 atoms and 61 Å², with vacuum beyond it and a dipole correction. Its crystals share one plane lattice, at which each bulk was relaxed along the normal. Each lead's outer planes keep that bulk's spacing, and the upper ones move as one block. The rest was relaxed with 12 k-points in the plane and 0.2 eV of Gaussian smearing, without spin.", "search": "The learned potentials PET-MAD-XS and PET-MAD proposed forms, in 720 relaxations and short anneals. Those varied each crystal's translation and twin, the foreign atoms' places, those of a compound's unlike atoms, and the number of each lead's atoms at its face (by whole formula units), which come from or go to its bulk. 4 of 4 independent searches ended within 0.01 J/m² of PET-MAD's lowest. r²SCAN relaxed 13 forms, and the lowest that kept both leads' crystals whole is given. The faces, their orientation and the repeat were chosen, and the foreign atoms were kept at the join and from forming a gas's molecules, so their loss wasn't tried.", "resistance": "Landauer transmission at zero bias between two semi-infinite perfect crystals, from plane-wave PAW DFT in our DFT code, in r²SCAN, PBEsol and LAK (the meta-GGA of Lebeda, Aschebrock and Kümmel), all on one structure. The junction's potential comes from a slab of 191 atoms, with about 15 Å or more of each crystal, k-points that span 38 Å or more, a Gaussian smearing of 0.1 eV and no search for lower electronic states. Each crystal's potential comes from a bulk run of its own. The plane waves fade out smoothly around 570 eV in r²SCAN, 510 eV in PBEsol and 570 eV in LAK. The conductance per area, G, is averaged over the electrons' energies at 300 K, with the atoms at rest, and is summed over 100 inequivalent k-points in r²SCAN, on a fixed mesh of 14×14. With G₁ and G₂ the perfect crystals' ballistic conductances, the specific resistance is 1/G − (1/G₁ + 1/G₂)/2, a formula that takes the arriving electrons' directions to be randomised. 1 fΩ m² is 10⁻¹⁵ Ω m².", "adhesion": "The work of separation is the least that was found for a cut at the join, with the foreign atoms free to take any place on either face, so a fast crack may need more. The leads' atoms only relax after each such move, though that can rebuild a face. None comes from or goes to the bulk on parting, so the faces keep any vacancies of the join. The potentials relaxed 870 partings, and r²SCAN their best 6. Those came from two independent searches, whose works agreed within 0.01 J/m². They tried other places for the foreign atoms only in cuts that ran among them or within about a plane of the nearest, though then from any depth, and only relaxed the other cuts. Each half keeps the stack's plane lattice, and was shaken and relaxed by r²SCAN, with no other search for reconstructions. The energies are single points with 28 k-points and 0.15 eV of smearing, extrapolated to none, each with a search for lower electronic states, which tries other magnetic orders in r²SCAN only. PBEsol and RPBE use r²SCAN's structures, scaled evenly to their own mean volume of the two leads."}, "checks_and_errors": {"resistance": "This method missed its lab check. On sharp joins of 27 pairs of elemental metals, the main method differed from the resistances measured in cold, mostly sputtered multilayers by a factor of 1.8 on average, with 16 too high, and several off by over threefold. A magnet counted by a quarter of the sum of its two spins' resistances. Without the 4 pairs that mix most in those samples the mean factor was 1.6. Where two pairs' measurements differ by over 75%, it ordered them rightly 83% of the time. Through a layer of h-BN it was many orders of magnitude under the one measurement, whose transferred sheet may not have been in clean contact. We found no usable measurement for a conducting liner, a residue or a compound's join. As a second code, SIESTA with TBtrans repeated 88 of our smaller junctions in PBEsol, on the same structures and by the same formula. Of those, 53 had a liner or residue, and 81 were drawn at random. It gave no result on 2 more. It hadn't finished 2 more. Our DFT code's whole resistance differed from SIESTA's by a median 1.9%, and by at most 17%.", "adhesion": "Works of adhesion missed our lab check, on 12 similar pairs, nearly all with Cu. Clean cells at 0 K differed from the measurements, most of which were made hot, by 99% of their size on average (10 too high).", "our_tests_of_these_stacks": "In 12 stacks, longer leads with refined k-points moved the resistance by under 4%, but by 9% through graphene. In eight, denser k-points moved the work by under 1%. The structure is far less sure. Nearly tied forms have differed twofold in resistance. In ten such joins a repeat of 1.6 to 2 times the area, with nearly the same amount, changed the resistance by a median 11% and by up to 33%. It changed the work by a median 11% and by up to 43%, except that the weakest join's doubled. Those changes include any misses of the searches. In 12 drawn at random, a search of twice the effort from another seed ended over 0.01 J/m² lower twice and higher twice, by up to 0.09 J/m² (about 4% of a typical work). ", "limits": "A join with foreign atoms is in the lowest form that was found with the conductors' faces free to rearrange, and not as a process would leave it. Leads of one conductor are aligned or twinned, so their clean join has no ordinary grain boundary and little or no resistance, whereas two conductors' has its own. The repeat is too small for wide islands. Semilocal functionals can make an oxide or a halide conduct too well."}, "layers_in_r²SCAN": {"lower CuAl2": {"crystal": "θ phase", "surface_cells": 3, "principal_strains_in_the_plane_percent": [0.0, 0.0], "strain_along_the_normal_percent": 0.0}, "F": {"atoms": {"F": 2}, "atoms_per_nm2": 3.3, "range_of_their_heights_A": 0.0}, "upper CuAl2": {"crystal": "θ phase", "surface_cells": 3, "principal_strains_in_the_plane_percent": [0.0, 0.0], "strain_along_the_normal_percent": 0.0, "least_angle_between_its_closest_rows_and_those_of_the_crystal_below_deg": 0}, "the_conductor's_atoms_at_the_join_beyond_two_perfect_faces": 0}, "resistance": {"by_method": {"r²SCAN": {"specific_resistance_fOhm_m2": 0.334, "conductance_per_fOhm_m2": 0.6893, "perfect_crystal's_ballistic_conductance_per_fOhm_m2": 0.895, "percent_of_channels_reflected": 23.0, "change_in_the_resistance_on_every_other_k_point_percent": -0.9}, "PBEsol": {"specific_resistance_fOhm_m2": 0.32, "conductance_per_fOhm_m2": 0.7126, "perfect_crystal's_ballistic_conductance_per_fOhm_m2": 0.923, "percent_of_channels_reflected": 22.8, "change_in_the_resistance_on_every_other_k_point_percent": -0.8}, "LAK": {"specific_resistance_fOhm_m2": 0.342, "conductance_per_fOhm_m2": 0.6765, "perfect_crystal's_ballistic_conductance_per_fOhm_m2": 0.88, "percent_of_channels_reflected": 23.2, "change_in_the_resistance_on_every_other_k_point_percent": -0.7}}, "range_across_methods_as_percent_of_their_mean": 6.7, "what_it_adds_to_a_via_of_10_by_10_nm_in_r²SCAN_ohm": 3.34}, "adhesion": {"the weakest cut": {"work_of_separation_J_m2": {"r²SCAN": 1.59, "PBEsol": 1.76, "RPBE": 1.18}, "F_atoms_on_each_half": {"lower": 0, "upper": 2}, "outer_layers_of_each_relaxed_half_ending_at_its_face": {"lower": "3 Al / 6 Al / 3 Al / 6 Cu + 3 Al", "upper": "3 Al / 6 Cu / 3 Al / 6 Al / 2 F"}, "work_functions_of_the_parted_faces_in_r²SCAN_eV": {"lower half": 4.38, "upper half": 4.36}}}, "other_low_forms": [{"r²SCAN_energy_over_the_given_form_J_m2": 0.027, "r²SCAN_specific_resistance_fOhm_m2": 0.585}, {"r²SCAN_energy_over_the_given_form_J_m2": 0.106, "r²SCAN_specific_resistance_fOhm_m2": 0.542}], "with_copper_for_comparison": {"Cu(111) | about 3 F atoms per nm² | Cu(111)": {"specific_resistance_fOhm_m2": {"r²SCAN": 0.25, "PBEsol": 0.247, "LAK": 0.255}, "work_of_separation_J_m2": {"r²SCAN": 2.35, "PBEsol": 2.46, "RPBE": 1.5}, "notes": ["On parting, 1 Cu of the leads moved by over 1 Å (up to 2.6), and the work includes whatever that rebuilding gains."]}}, "bonds_and_charges_in_r²SCAN": {"F": {"its_atoms": {"F": {"atoms": 2}}, "their_neighbours": {"F-F": {"shortest_A": 2.31}, "F-Al": {"shortest_A": 1.78, "within_2.14_A": {"for_each_atom": 2.0, "mean_A": 1.79}}, "F-Cu": {"shortest_A": 3.25}}, "the_leads'_atoms_that_it_touches_beyond_that_range": {"Al": {"atoms": 4}}}, "the leads' deeper relaxed planes": {"lower CuAl2": {"Al": {"atoms": 12}, "Cu": {"atoms": 6}}, "upper CuAl2": {"Al": {"atoms": 14}, "Cu": {"atoms": 6}}}}, "notes": ["From the bottom up, the repeat's layers of atoms around the F are 3 Al / 6 Cu + 3 Al (over 0.8 Å) / 6 Al + 2 F / 6 Cu + 3 Al (over 0.8 Å) / 3 Al, with 1.0, 2.0, 2.0 and 1.0 Å between their mean heights. The plane there that the fewest bonds between the leads' atoms cross has 94% as many as in the lower crystal, counting a bond as fading from 2.63 to 2.94 Å."], "structure": {"about": "The relaxed slab. Its first 21 atoms and its next 27 are perfect crystal, which the lower and the upper lead continue.", "cell_A": [[8.3568, 0.0, 0.0], [-4.0469, 7.3115, 0.0], [0.0, 0.0, 37.0]], "atoms_A": [["Al", 5.603, 0.054, 10.744], ["Al", -2.666, 4.929, 10.744], ["Al", 1.469, 2.492, 10.744], ["Al", 2.85, 0.109, 9.392], ["Al", 2.937, 4.983, 9.392], ["Al", -1.285, 2.546, 9.392], ["Al", 4.222, 2.437, 9.392], ["Al", 0.0, 0.0, 9.392], ["Al", 0.088, 4.874, 9.392], ["Al", 1.469, 2.492, 8.041], ["Al", 5.603, 0.054, 8.041], ["Al", -2.666, 4.929, 8.041], ["Cu", 1.425, 0.054, 7.27], ["Cu", 1.512, 4.929, 7.27], ["Cu", 5.647, 2.492, 7.27], ["Cu", -0.555, 6.147, 7.27], ["Cu", 3.58, 3.71, 7.27], ["Cu", -0.642, 1.273, 7.27], ["Al", 3.536, 1.273, 6.5], ["Al", 3.624, 6.147, 6.5], ["Al", -0.599, 3.71, 6.5], ["Cu", -0.554, 6.157, 24.319], ["Cu", 3.581, 3.72, 24.319], ["Cu", -0.642, 1.282, 24.319], ["Cu", 1.426, 0.064, 24.319], ["Cu", 1.513, 4.938, 24.319], ["Cu", 5.648, 2.501, 24.319], ["Al", 1.469, 2.501, 25.089], ["Al", 5.604, 0.064, 25.089], ["Al", -2.665, 4.938, 25.089], ["Al", 4.223, 2.447, 26.44], ["Al", 0.001, 0.01, 26.44], ["Al", 0.088, 4.884, 26.44], ["Al", 2.85, 0.118, 26.44], ["Al", 2.938, 4.993, 26.44], ["Al", -1.284, 2.555, 26.44], ["Al", 5.604, 0.064, 27.792], ["Al", -2.665, 4.938, 27.792], ["Al", 1.469, 2.501, 27.792], ["Cu", 1.513, 4.938, 28.562], ["Cu", 5.648, 2.501, 28.562], ["Cu", 1.426, 0.064, 28.562], ["Cu", -0.554, 6.157, 28.562], ["Cu", 3.581, 3.72, 28.562], ["Cu", -0.642, 1.282, 28.562], ["Al", 3.537, 1.282, 29.333], ["Al", 3.624, 6.157, 29.333], ["Al", -0.598, 3.72, 29.333], ["Al", 5.542, 0.093, 16.501], ["Al", -2.635, 4.913, 16.115], ["Al", 1.497, 2.478, 16.516], ["Cu", 1.546, 4.937, 15.737], ["Cu", 5.675, 2.483, 15.733], ["Cu", 1.456, 0.056, 15.721], ["Cu", 3.596, 3.686, 15.721], ["Cu", -0.631, 1.244, 15.738], ["Cu", -0.532, 6.131, 15.733], ["Al", 3.605, 6.161, 14.914], ["Al", -0.524, 3.668, 14.986], ["Al", 3.544, 1.271, 14.949], ["Al", 0.884, 6.194, 13.611], ["Al", 5.008, 3.751, 13.585], ["Al", 0.795, 1.326, 13.604], ["Al", 6.304, 1.212, 13.612], ["Al", -1.965, 6.099, 13.585], ["Al", 2.163, 3.647, 13.604], ["Al", 3.534, 1.275, 12.254], ["Al", 3.621, 6.149, 12.234], ["Al", -0.591, 3.706, 12.268], ["Cu", -0.551, 6.146, 11.503], ["Cu", 3.58, 3.71, 11.491], ["Cu", -0.641, 1.275, 11.499], ["Cu", 1.511, 4.926, 11.499], ["Cu", 5.65, 2.489, 11.503], ["Cu", 1.426, 0.054, 11.491], ["Al", 0.15, 4.875, 17.91], ["Al", 4.284, 2.36, 17.91], ["Al", 0.26, 0.345, 17.91], ["Al", -1.252, 2.498, 17.91], ["Al", 2.951, 0.099, 17.909], ["Al", 2.766, 4.595, 17.909], ["Al", 1.497, 2.481, 19.304], ["Al", 5.542, 0.097, 19.318], ["Al", -2.634, 4.916, 19.704], ["Cu", 1.457, 0.06, 20.098], ["Cu", 1.547, 4.941, 20.082], ["Cu", 5.675, 2.487, 20.087], ["Cu", -0.631, 1.247, 20.082], ["Cu", -0.531, 6.135, 20.087], ["Cu", 3.596, 3.689, 20.098], ["Al", -0.523, 3.672, 20.836], ["Al", 3.545, 1.274, 20.872], ["Al", 3.605, 6.165, 20.907], ["Al", 2.162, 3.654, 22.215], ["Al", 6.303, 1.219, 22.21], ["Al", -1.965, 6.104, 22.234], ["Al", 0.795, 1.334, 22.214], ["Al", 0.883, 6.202, 22.209], ["Al", 5.009, 3.758, 22.233], ["Al", 3.534, 1.284, 23.57], ["Al", 3.621, 6.159, 23.589], ["Al", -0.591, 3.715, 23.559], ["F", 3.654, 6.134, 17.91], ["F", -2.711, 4.96, 17.91]]}, "run_times": ["r²SCAN relaxation of a bulk crystal, in our DFT code (6 atoms): 23 s on 16 vCPUs (AMD EPYC).", "r²SCAN relaxation of the bulk crystals on their common plane lattice, in our DFT code (6 atoms): 30 s on 16 vCPUs (AMD EPYC).", "search for the stack's forms with the learned potentials PET-MAD-XS and PET-MAD, 4 runs (104 atoms): 970 to 1,193 s each on 16 vCPUs (AMD EPYC, Intel Xeon).", "r²SCAN relaxation of the stack, in our DFT code, 13 runs (104 to 107 atoms): 112 to 780 s each on 16 vCPUs (AMD EPYC, Intel Xeon).", "r²SCAN single point of a strained bulk crystal, in our DFT code (6 atoms): 47 s on 16 vCPUs (AMD EPYC).", "r²SCAN single point, in our DFT code, 5 runs (48 to 104 atoms): 373 to 3,290 s each on 16 vCPUs (AMD EPYC, Intel Xeon).", "search for the weakest cut with the learned potentials PET-MAD-XS and PET-MAD, 2 runs (104 atoms): 282 to 285 s each on 16 vCPUs (Intel Xeon).", "r²SCAN relaxation of one of the parted halves, in our DFT code, 12 runs (48 to 56 atoms): 53 to 183 s each on 16 vCPUs (AMD EPYC, Intel Xeon).", "PBEsol relaxation of a bulk crystal, in our DFT code (6 atoms): 22 s on 16 vCPUs (AMD EPYC).", "PBEsol single point, in our DFT code, 3 runs (48 to 104 atoms): 179 to 768 s each on 16 vCPUs (AMD EPYC, Intel Xeon).", "RPBE relaxation of a bulk crystal, in our DFT code (6 atoms): 21 s on 16 vCPUs (AMD EPYC).", "RPBE single point, in our DFT code, 3 runs (48 to 104 atoms): 253 to 931 s each on 16 vCPUs (AMD EPYC, Intel Xeon).", "r²SCAN transmission in our DFT code, 3 runs (191 atoms): 981 to 1,875 s each on 32 vCPUs (AMD EPYC, Intel Xeon).", "PBEsol transmission in our DFT code (191 atoms): 1,198 s on 32 vCPUs (Intel Xeon).", "LAK transmission in our DFT code (191 atoms): 1,732 s on 32 vCPUs (Intel Xeon)."]}